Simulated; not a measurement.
{"formula": "K3Pa2PuSe6", "space_group": "C2/m", "property": "Bader charges", "method": {"name": "r²SCAN+rVV10, with Bader's analysis of the density", "program": "our DFT code", "known_error": "In our tests on over 100 crystals, our DFT code's and VASP's mean charges of an element differed by 0.01 e in the median, and by about 0.3 e at most, in perchlorates, where our DFT code's match a calculation with all the electrons."}, "notes": ["A Bader charge is not an oxidation state: in a salt it's usually smaller, and in an alloy it also counts how the atoms share the space.", "Our own script averages the atoms' charges, and gives any maximum of the density on a bond between two like atoms of a non-metal or metalloid to those atoms.", "The values leave out spin–orbit coupling.", "The remaining notes are on the crystal's structure and ground state.", "Few compounds of Pa have been made, so a missing competing phase is likelier than usual.", "A partly filled 5f shell has several states in r²SCAN, and a calculation can end in one that is up to 0.1 eV per atom above the lowest, with another gap and another ranking of the magnetic orders.", "The ground state's moments on protactinium and plutonium are the spins alone, without the orbital moments that spin–orbit coupling brings. The real moments on protactinium and plutonium, and their order, may be quite different, or they may vanish.", "r²SCAN puts the filled 5f levels of protactinium and plutonium too high and the empty ones too low, so the real gap may be much wider than r²SCAN's.", "The ground state's band edges weren't searched for again with spin–orbit coupling, so its gap with that may be too wide. The ground state's two gaps alone don't show whether spin–orbit coupling has inverted the bands.", "r²SCAN+rVV10 can choose the wrong magnetic order, or give one to a crystal that really has none."], "structure": {"cell": {"a": 7.254, "b": 12.567, "c": 8.071, "beta": 107.44}, "sites": [["K", "2a", 0, 0, 0], ["K", "4g", 0, 0.3357, 0], ["Pa", "4h", 0, 0.167, 0.5], ["Pu", "2d", 0, 0.5, 0.5], ["Se", "4i", 0.2312, 0, 0.7148], ["Se", "8j", 0.2422, 0.3299, 0.7157]], "relaxed_in": "r²SCAN+rVV10", "starting_structure": "a calculated one from the Alexandria database"}, "values": {"mean_charges_e": {"K": 0.79, "Pa": 1.95, "Pu": 1.54, "Se": -1.3}, "mean_basin_volumes_Å3": {"K": 21.1, "Pa": 22.5, "Pu": 22.7, "Se": 36.7}}, "ground_state": {"method": "r²SCAN+rVV10", "program": "our DFT code", "energy_above_hull_meV_per_atom": 19, "magnetic_order": "antiferromagnetic"}, "run_times": {"this_property": ["Our DFT code, r²SCAN+rVV10 single point with Bader charges (24 atoms, 147 k-points, spin-polarised): 4.7 min on 16 vCPUs (Intel Xeon)."]}}